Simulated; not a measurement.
{"formula": "Au3In2Sb", "space_group": "Cmcm", "property": "electric field gradients and quadrupole couplings", "method": {"name": "r²SCAN", "program": "dft", "known_error": "These runs use's own PAW data, which differ from the ground state's."}, "notes": ["The gradients are for atoms at rest. Vzz is the tensor's principal value of largest size. A coupling is the size of eQVzz/h, for the isotope's tabulated quadrupole moment Q (Stone, IAEA, INDC(NDS)-0833, 2021). A site's number counts its element's sites in the structure's order.", "Spin–orbit coupling is left out, which can move the gradients at and beside Au, In and Sb. In our tests it moved some heavy elements' by next to nothing, and Bi's in Bi₂Se₃ by over half."], "caution": "Some of these results are doubtful; see the notes after them.", "values": {"sites": {"Au1": {"Vzz_1e21_V_per_m2": -13.0, "asymmetry": 0.82, "Vzz_axis": "along c (towards a neighbouring Au)", "isotope": "197Au", "quadrupole_coupling_size_MHz": 172, "highest_NQR_line_MHz": 95.0}, "Au2": {"Vzz_1e21_V_per_m2": -14.1, "asymmetry": 0.25, "Vzz_axis": "along c (towards a neighbouring Au)", "isotope": "197Au", "quadrupole_coupling_size_MHz": 186, "highest_NQR_line_MHz": 94.2}, "In": {"Vzz_1e21_V_per_m2": 3.54, "asymmetry": 0.27, "isotope": "115In", "quadrupole_coupling_size_MHz": 66.0, "highest_NQR_line_MHz": 10.9}, "Sb": {"Vzz_1e21_V_per_m2": -8.18, "asymmetry": 0.19, "isotope": "121Sb", "quadrupole_coupling_size_MHz": 107, "highest_NQR_line_MHz": 32.0}}}, "structure": {"cell": {"a": 13.005, "b": 7.475, "c": 5.62}, "sites": [["Au", "4a", 0, 0, 0], ["Au", "8e", 0.3329, 0, 0], ["In", "8g", 0.1687, 0.1645, 0.25], ["Sb", "4c", 0, 0.6746, 0.25]], "relaxed_in": "r²SCAN", "starting_structure": "a calculated one from the Alexandria database"}, "ground_state": {"method": "r²SCAN", "program": "dft", "energy_above_hull_meV_per_atom": 4, "magnetic_order": "none"}, "notes_on_the_results": {"notes": ["At Au1, a coarser mesh of k-points changes the gradient by 10%.", "At Au2, a coarser mesh of k-points changes the gradient by 6%.", "By Löwdin's projections in the DFT code, Au1's d orbitals hold 9.63 electrons, and dxy + dx²−y² − (dxz + dyz)/2 − dz² is 0.00, with z along the axis of Vzz; Au2's d orbitals hold 9.64 electrons, and dxy + dx²−y² − (dxz + dyz)/2 − dz² is 0.00, with z along the axis of Vzz. These counts move charge from anions to cations, so they compare only between sites with like neighbours, and to about 0.03 electron. A positive imbalance makes Vzz more positive, but uneven p orbitals, which aren't counted, often outweigh it.", "The gradient at Au1 and Au2 is less sure than the known error says. Those of linear gold(I) were 11 to 38% too small, and those of square-planar gold(III) up to 1.9 mm/s off, most of all where the measured one is near zero.", "At In and Sb, a coarser mesh of k-points may change the gradient by up to a quarter, or by 0.04 × 10²¹ V/m² where it is small.", "Where the asymmetry is near 1, Vzz's sign and axis say little."]}, "run_times": {"this_property": ["r²SCAN single point with electric field gradients (12 atoms, 720 k-points): 83 s on 4 vCPUs (Intel Xeon).", "r²SCAN single point with electric field gradients on a coarser k-mesh as a check (12 atoms, 320 k-points): 55 s on 4 vCPUs (Intel Xeon).", "r²SCAN single point (12 atoms, 336 k-points): 53 s on 16 vCPUs (AMD EPYC).", "Together these used 23 vCPU-minutes."]}}